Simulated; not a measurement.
{"formula": "Sr2Pd3P3", "space_group": "Immm", "property": "relaxed structure and formation energy", "method": {"name": "r²SCAN", "program": "dft", "known_error": "On compounds other than oxides and halides in our tests, it missed measured formation enthalpies by 0.06 eV per atom and volumes by 1.6% on average. Its competing phases and elements may have used any of our builds. Put on one zero, their energies agreed within 0.13 meV per atom in nine of ten, but about one magnetic run in fifty ended in another state."}, "notes": ["A learned potential took the relaxation's first steps, and DFT finished it. No distortion of lower symmetry was looked for, except any that an order of spins or orbitals brings, so the crystal may be unstable against one.", "The hull is built from a list of measured and predicted phases of these elements, in the same method. Most of those were relaxed by a learned potential and then loosely by DFT, which in a few left the potential's cell as it was.", "In our tests the cohesive energies of 22 transition metals missed by 0.4 eV per atom on average, and a compound carries its elements' errors in proportion.", "The states at the Fermi level are averaged over about 0.1 eV.", "A label such as Sr1 counts that element's sites, in the structure's order.", "The formation energy is relative to fcc Sr (ferromagnetic in r²SCAN, unlike the real metal; the moments lower that metal by about 8 meV per Sr atom), fcc Pd (ferromagnetic in r²SCAN, unlike the real metal; the moments lower that metal by about 10 meV per Pd atom) and black P (measured enthalpies usually start from red P or else from white P, which lies higher)."], "structure": {"cell": {"a": 4.201, "b": 4.242, "c": 34.35}, "sites": [["Sr", "4i", 0, 0, 0.1775], ["Sr", "4j", 0.5, 0, 0.0727], ["Pd", "2a", 0, 0, 0], ["Pd", "2c", 0.5, 0.5, 0], ["Pd", "4j", 0.5, 0, 0.2508], ["Pd", "4j", 0.5, 0, 0.3899], ["P", "4i", 0, 0, 0.2887], ["P", "4i", 0, 0, 0.3544], ["P", "4j", 0.5, 0, 0.46]], "relaxed_in": "r²SCAN", "before_relaxation": {"source": "a calculated one from the Materials Project", "space_group": "Immm", "cell": {"a": 4.198, "b": 4.249, "c": 34.342}, "sites": [["Sr", "4i", 0, 0, 0.1774], ["Sr", "4j", 0.5, 0, 0.0727], ["Pd", "2a", 0, 0, 0], ["Pd", "2c", 0.5, 0.5, 0], ["Pd", "4j", 0.5, 0, 0.2507], ["Pd", "4j", 0.5, 0, 0.39], ["P", "4i", 0, 0, 0.2886], ["P", "4i", 0, 0, 0.3542], ["P", "4j", 0.5, 0, 0.4599]]}}, "values": {"formation_energy_eV_per_atom": -1.006, "energy_above_hull_meV_per_atom": 0, "cohesive_energy_eV_per_atom": 4.26, "band_gap_eV": 0.0, "states_at_fermi_level_per_eV_per_atom": 0.26, "unenhanced_sommerfeld_coefficient_mJ_per_K2_per_mol_of_atoms": 0.61, "density_g_per_cm3": 6.37, "volume_Å3_per_atom": 19.13, "magnetic_order": "none", "dimensions_of_bonding": 3, "is_polar": false, "nearest_neighbours_Å": {"P–P": 2.26, "Pd–P": 2.41, "Sr–Pd": 3.14, "Sr–P": 3.18}, "neighbours": {"Sr1": "6 Pd (2 at 3.14, 2 at 3.25 and 2 at 3.28 Å) and 8 P (4 at 3.18 and 4 at 3.20 Å) [1 more P at 3.82 Å]", "Sr2": "6 P (4 at 3.19 and 2 at 3.28 Å) and 8 Pd (4 at 3.25, 2 at 3.26 and 2 at 3.28 Å) [SrP₆ trigonal prism]", "Pd1": "4 P at 2.53 Å, 4 Pd at 2.99 Å and 4 Sr at 3.26 Å", "Pd2": "4 P at 2.51 Å and 4 Pd at 2.99 Å", "Pd3": "4 P (2 at 2.47 and 2 at 2.52 Å), 4 Pd at 2.99 Å and 4 Sr (2 at 3.25 and 2 at 3.28 Å) [PdP₄ tetrahedron, angles 106 to 116°]", "Pd4": "3 P (1 at 2.41 and 2 at 2.43 Å) and 2 Sr at 3.14 Å [PdP₃ trigonal plane]", "P1": "1 P at 2.26 Å, 4 Pd (2 at 2.47 and 2 at 2.52 Å) and 4 Sr at 3.20 Å", "P2": "1 P at 2.26 Å, 2 Pd at 2.43 Å and 6 Sr (4 at 3.18 and 2 at 3.28 Å)", "P3": "5 Pd (1 at 2.41, 2 at 2.51 and 2 at 2.53 Å), 1 P at 2.75 Å and 4 Sr at 3.19 Å"}, "lowest_mixture_of_other_formulas": [{"formula": "Sr3Pd4P4", "space_group": "Pmmm", "share_of_atoms": 0.786, "formation_energy_eV_per_atom": -1.043, "structure_is_from": "OQMD"}, {"formula": "Sr2Pd4P3", "space_group": "I-4m2", "share_of_atoms": 0.161, "formation_energy_eV_per_atom": -0.967, "structure_is_by_analogy": true}, {"formula": "PdP2", "space_group": "C2/c", "share_of_atoms": 0.054, "formation_energy_eV_per_atom": -0.497, "structure_is_from": "the Materials Project"}], "energy_above_that_mixture_meV_per_atom": -4}, "measured": ["Measured at an unlisted temperature, in space group Pmmm: a = 4.199 Å, b = 4.212 Å and c = 34.227 Å (Johrendt and Mewis, Zeitschrift für anorganische und allgemeine Chemie 607, 169, 1992; COD 1536252). The relaxed volume is 1.1% larger. The relaxed crystal is more symmetric than the measured one: its cell's shape differs by strains of up to 0.3%, and its atoms are displaced by up to 0.10 Å. The measured crystal has twice as many atoms in its primitive cell.", "Measured on Sr2P3Pd3 (Pmmm): volume 18.92 Å³/atom (diffraction)."], "notes_on_the_results": {"notes": ["Through its 8 P, Sr1 shares faces with 4 Sr, edges with 6 Sr and 6 Pd, and corners with 4 Sr and 12 Pd. Through its 6 P, Sr2 shares faces with 2 Sr, edges with 4 Sr and 8 Pd, and corners with 8 Sr (Sr–P–Sr 134 to 139°) and 8 Pd. Through their 4 P, Pd1 and Pd2 each share edges with 4 Sr and 6 Pd, and corners with 8 Sr and 4 Pd (Pd–P–Pd 123°). Through its 4 P, Pd3 shares edges with 4 Sr and 4 Pd, and corners with 8 Sr and 4 Pd (Pd–P–Pd 115 to 116°). Through its 3 P, Pd4 shares edges with 6 Sr, and corners with 4 Sr and 6 Pd (Pd–P–Pd 120 to 123°).", "No other structure of this formula was found to lie lower.", "The relaxed crystal is itself among the listed phases, one from the Materials Project, and the Materials Project or the COD lists a sample in its space group.", "No lower state came from starting with parallel or opposed spins.", "Its electrons could fill whole bands, but these overlap the next by at least 1.69 eV."]}, "run_times": {"relaxation_and_ground_state": ["r²SCAN single point, 3 runs (16 atoms): from 12 s (144 k-points, light settings) to 14 s (200 k-points, light settings) on 4 vCPUs (AMD EPYC), summing to 40 s.", "r²SCAN single point, 9 runs: from 8 s (16 atoms, 144 k-points, spin-polarised, light settings) to 72 s (32 atoms, 72 k-points, spin-polarised, light settings) on 16 vCPUs, summing to 3.6 min.", "r²SCAN relaxation, 2 runs (16 atoms, 5 steps): 16 s (140 k-points) and 21 s (288 k-points) on 16 vCPUs.", "r²SCAN single point with band energies (16 atoms, 160 k-points, bands at 156 k-points): 14 s on 16 vCPUs (AMD EPYC).", "Together these used 74 vCPU-minutes."]}}